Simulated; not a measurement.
{"formula": "Ti3CuIn", "space_group": "C2/m", "property": "Bader charges", "method": {"name": "r²SCAN, with Bader's analysis of the density", "program": "our DFT code", "known_error": "In our tests on over 100 crystals, our DFT code's and VASP's mean charges of an element differed by 0.01 e in the median, and by about 0.3 e at most, in perchlorates, where our DFT code's match a calculation with all the electrons."}, "notes": ["Sites are numbered by element in the order of the structure's list, and are given only where an element's atoms differ by 0.05 e or more.", "A Bader charge is not an oxidation state: in a salt it's usually smaller, and in an alloy it also counts how the atoms share the space.", "Our own script averages the atoms' charges, and gives any maximum of the density on a bond between two like atoms of a non-metal or metalloid to those atoms.", "Electrons between the atoms, as in an electride, count as an atom's unless the density has a maximum there.", "The remaining notes are on the crystal's structure and ground state.", "r²SCAN can give a metal moments that are too large, or that the real one lacks, and can choose the wrong order."], "values": {"mean_charges_e": {"Ti": 0.66, "Cu": -1.15, "In": -0.83}, "charges_of_unlike_sites_e": {"Ti1": 0.48, "Ti2": 0.85, "Ti3": 0.64}, "mean_basin_volumes_Å3": {"Ti": 14.2, "Cu": 18.2, "In": 23.9}}, "structure": {"cell": {"a": 13.722, "b": 4.279, "c": 5.779, "beta": 88.45}, "sites": [["Ti", "4i", 0.0081, 0, 0.2364], ["Ti", "4i", 0.2012, 0, 0.7968], ["Ti", "4i", 0.3931, 0, -0.0077], ["Cu", "4i", 0.1984, 0, 0.2706], ["In", "4i", 0.3823, 0, 0.4868]], "relaxed_in": "r²SCAN", "starting_structure": "a calculated one from the Alexandria database"}, "ground_state": {"method": "r²SCAN", "program": "our DFT code", "energy_above_hull_meV_per_atom": 49, "magnetic_order": "antiferromagnetic"}, "run_times": {"this_property": ["Our DFT code, r²SCAN single point with Bader charges (20 atoms, 288 k-points, spin-polarised): 2.1 min on 16 vCPUs (AMD EPYC)."]}}